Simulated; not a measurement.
{"formula": "BaSn(AsO4)2", "space_group": "P-3", "property": "effective masses", "method": {"name": "r²SCAN without spin–orbit coupling or phonons, as the bare bands' conductivity masses, averaged over each edge's carriers at 300 K", "program": "The DFT code and BoltzTraP2 26.3.1", "known_error": "In our tests against HSE06 with spin–orbit coupling, r²SCAN's mean masses were 8% off for the electrons of 12 semiconductors and 13% off for the holes of nine, which were mostly too light."}, "notes": ["A carrier's mass is the harmonic mean over directions.", "The distance to the next band is the least at one k-point, among the states within 0.1 eV of the edge.", "Spin–orbit coupling on its heavy atoms can change the masses markedly.", "The remaining notes are on the crystal's structure and ground state.", "The gap in r²SCAN is typically 20 to 30% too narrow, by our tests."], "caution": "The crystal's structure or ground state is in some doubt; see the notes after the results.", "values": {"electron_mass_mₑ": 0.48, "electron_masses_by_direction_mₑ": {"in the ab plane": 0.46, "along c": 0.53}, "electron_density_of_states_mass_mₑ": 0.47, "effective_density_of_conduction_states_at_300_K_per_cm3": 8.1e+18, "conduction_bottom_at": "Γ", "distance_to_the_next_conduction_band_eV": 2.15, "hole_mass_mₑ": 2.5, "hole_masses_by_direction_mₑ": {"in the ab plane": 2.8, "along c": 2.1}, "hole_density_of_states_mass_mₑ": 4.3, "effective_density_of_valence_states_at_300_K_per_cm3": 2.2e+20, "valence_top_at": "A", "distance_to_the_next_valence_band_eV": 0.0}, "structure": {"cell": {"a": 5.073, "c": 7.927}, "sites": [["Ba", "1a", 0, 0, 0], ["Sn", "1b", 0, 0, 0.5], ["As", "2d", "1/3", "2/3", 0.274], ["O", "2d", "1/3", "2/3", 0.0647], ["O", "6g", 0.0359, 0.3307, 0.3392]], "relaxed_in": "r²SCAN", "starting_structure": "a calculated one from the Alexandria database"}, "ground_state": {"method": "r²SCAN", "program": "dft", "energy_above_hull_meV_per_atom": 14, "magnetic_order": "none"}, "notes_on_the_results": {"notes": ["Two bands meet at the valence top, to within 5 meV.", "The remaining notes are on the crystal's structure and ground state.", "The crystal lies 14 meV per atom above another structure of this formula, one from OQMD in space group C2/m."]}, "run_times": {"this_property": ["r²SCAN single point with band energies, 2 runs (12 atoms, 75 k-points): 14 s (bands at 46 k-points) and 18 s (bands at 68 k-points) on 4 vCPUs (AMD EPYC).", "r²SCAN single point with band energies, 3 runs (12 atoms, 75 k-points): from 6 s (bands at 177 k-points) to 11 s (bands at 320 k-points) on 16 vCPUs (AMD EPYC), summing to 26 s.", "BoltzTraP2, band interpolation and Boltzmann transport (12 atoms, 4 bands, 251 irreducible k-points): 9 s on 4 vCPUs (AMD EPYC).", "Together these used 9.7 vCPU-minutes."]}}